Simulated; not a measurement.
{"formula": "Ag2HgSnTe3S", "space_group": "Cm", "property": "relaxed structure and formation energy", "method": {"name": "r²SCAN+rVV10", "program": "dft", "known_error": "On compounds with a large volume per atom in our tests, it missed measured formation enthalpies by 0.06 eV per atom and volumes by 1.7% on average. Its competing phases and elements may have used one too. Put on one zero, their energies agreed within 0.13 meV per atom in nine of ten, but about one magnetic run in fifty ended in another state."}, "notes": ["A learned potential took the relaxation's first steps, and DFT finished it. No distortion of lower symmetry was looked for, except any that an order of spins or orbitals brings, so the crystal may be unstable against one.", "The values with spin–orbit coupling rest on a further run, with no atom moved. All the others leave it out.", "The hull is built from a list of measured and predicted phases of these elements, in the same method. Most of those were relaxed by a learned potential and then loosely by DFT, which in a few left the potential's cell as it was.", "In our tests the cohesive energies of 22 transition metals missed by 0.4 eV per atom on average, and a compound carries its elements' errors in proportion.", "A label such as Te1 counts that element's sites, in the structure's order.", "Our list of phases has no other structure of this formula, so none was compared.", "Its two gaps alone don't show whether spin–orbit coupling has inverted the bands.", "r²SCAN+rVV10 puts Cu's and Ag's filled d levels too high, so such a compound's gap is typically 0.6 to 1.1 eV too narrow, and can close."], "caution": "Some of these results are doubtful; see the notes after them.", "structure": {"cell": {"a": 8.739, "b": 8.94, "c": 7.628, "beta": 124.69}, "sites": [["Ag", "4b", 0, 0.219, 0], ["Hg", "2a", 0.5279, 0, 0.4713], ["Sn", "2a", 0.0243, 0, 0.4622], ["Te", "2a", 0.6351, 0, 0.1879], ["Te", "4b", 0.1214, 0.2446, 0.7298], ["S", "2a", 0.1451, 0, 0.2423]], "relaxed_in": "r²SCAN+rVV10", "before_relaxation": {"source": "a calculated one from the Open Quantum Materials Database", "space_group": "Cm", "cell": {"a": 8.909, "b": 9.099, "c": 7.742, "beta": 124.46}, "sites": [["Ag", "4b", 0, 0.2256, 0], ["Hg", "2a", 0.4854, 0, 0.4727], ["Sn", "2a", 0.0005, 0, 0.4647], ["Te", "2a", 0.6152, 0, 0.2018], ["Te", "4b", 0.1205, 0.244, 0.7353], ["S", "2a", 0.1145, 0, 0.2359]]}}, "values": {"formation_energy_eV_per_atom": -0.167, "energy_above_hull_meV_per_atom": 46, "cohesive_energy_eV_per_atom": 2.81, "band_gap_eV": 0.22, "gap_is_direct": false, "least_direct_gap_eV": 0.26, "density_g_per_cm3": 6.44, "volume_Å3_per_atom": 30.62, "magnetic_order": "none", "formation_energy_with_spin_orbit_eV_per_atom": -0.167, "band_gap_with_spin_orbit_eV": 0.12, "least_direct_gap_with_spin_orbit_eV": 0.15, "dimensions_of_bonding": 3, "is_polar": true, "nearest_neighbours_Å": {"Sn–S": 2.44, "Ag–S": 2.49, "Ag–Te": 2.75, "Hg–S": 2.75}, "neighbours": {"Ag": "1 S at 2.49 Å and 3 Te (1 at 2.75, 1 at 2.80 and 1 at 2.81 Å) [AgSTe₃ tetrahedron, angles 94 to 123°]", "Hg": "1 S at 2.75 Å and 3 Te (1 at 2.80 and 2 at 2.82 Å) [HgSTe₃, with angles of 102, 108, 109 and 117°]", "Sn": "1 S at 2.44 Å and 3 Te (2 at 2.77 and 1 at 2.80 Å) [SnSTe₃ tetrahedron, angles 104 to 116°]", "Te1": "2 Ag at 2.80 Å, 1 Sn at 2.80 Å and 1 Hg at 2.80 Å", "Te2": "2 Ag at 2.75 and 2.81 Å, 1 Sn at 2.77 Å and 1 Hg at 2.82 Å", "S": "1 Sn at 2.44 Å, 2 Ag at 2.49 Å and 1 Hg at 2.75 Å"}, "shortest_distances_of_other_pairs_Å": {"Ag–Ag": 3.92, "Ag–Sn": 3.93}, "lowest_mixture_of_other_formulas": [{"formula": "Ag2Te", "space_group": "P2_1/c", "share_of_atoms": 0.281, "formation_energy_eV_per_atom": -0.081, "structure_is_from": "the Materials Project"}, {"formula": "HgTe", "space_group": "F-43m", "share_of_atoms": 0.25, "formation_energy_eV_per_atom": -0.161, "structure_is_from": "the Materials Project"}, {"formula": "AgSnTe2", "space_group": "R-3m", "share_of_atoms": 0.25, "formation_energy_eV_per_atom": -0.208, "structure_is_by_analogy": true}, {"formula": "SnS2", "space_group": "P-3m1", "share_of_atoms": 0.188, "formation_energy_eV_per_atom": -0.521, "structure_is_from": "the Materials Project"}, {"formula": "Te", "share_of_atoms": 0.031}], "energy_above_that_mixture_meV_per_atom": 46}, "notes_on_the_results": {"notes": ["With a gap as narrow as this crystal's, r²SCAN+rVV10 can put the wrong valley lowest, as it does in Ge.", "Through its 3 Te and 1 S, Ag shares corners with 4 Ag (Ag–S/Te–Ag 104 to 128°), 4 Hg and 4 Sn. Through its 3 Te and 1 S, Hg shares corners with 8 Ag and 4 Sn. Through its 3 Te and 1 S, Sn shares corners with 8 Ag and 4 Hg.", "The formation energy is relative to fcc Ag, solid Hg, grey Sn, trigonal Te and orthorhombic S₈.", "No moments survive from a start with parallel spins.", "The band gap is indirect, from a point near k = (0, 0.09, 0) to Γ. At their nearest, the two edges' k-points lie 0.07 Å⁻¹ apart. The least direct gap lies at a point near k = (0, 0.03, 0). Here k is in the reciprocal axes of the conventional cell."]}, "run_times": {"relaxation_and_ground_state": ["The learned potential PET-MAD, first guess at the structure, which DFT may not use (8 atoms): 14 s on 4 vCPUs (Intel Xeon).", "r²SCAN+rVV10 single point, 6 runs (8 atoms): from 7 s (60 k-points, light settings) to 37 s (6×6×6 k-mesh) on 4 vCPUs, summing to 2.2 min.", "r²SCAN+rVV10 relaxation (8 atoms, 75 k-points, 6 steps): 68 s on 4 vCPUs (Intel Xeon Platinum 8259CL).", "r²SCAN+rVV10 single point with band energies, 4 runs (8 atoms, 100 k-points): from 17 s (bands at 15 k-points) to 38 s (bands at 147 k-points) on 4 vCPUs (Intel Xeon), summing to 1.8 min.", "r²SCAN+rVV10+SOC single point with band energies (8 atoms, 60 k-points, bands at 11 k-points): 40 s on 4 vCPUs (AMD EPYC 9R45).", "r²SCAN+rVV10+SOC single point with band energies (8 atoms, 60 k-points, with a search for the band edges over many further k-points): 4 s on one H100 GPU.", "Together these used 24 vCPU-minutes and 4 s of an H100."]}}